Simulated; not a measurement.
{"formula": "La4GeTe2Se", "space_group": "P2/m", "property": "Bader charges", "method": {"name": "r²SCAN+rVV10, with Bader's analysis of the density", "program": "our DFT code", "known_error": "In our tests on over 100 crystals, our DFT code's and VASP's mean charges of an element differed by 0.01 e in the median, and by about 0.3 e at most, in perchlorates, where our DFT code's match a calculation with all the electrons."}, "notes": ["A Bader charge is not an oxidation state: in a salt it's usually smaller, and in an alloy it also counts how the atoms share the space.", "Our own script averages the atoms' charges, and gives any maximum of the density on a bond between two like atoms of a non-metal or metalloid to those atoms.", "Electrons between the atoms, as in an electride, count as an atom's unless the density has a maximum there.", "The values leave out spin–orbit coupling."], "values": {"mean_charges_e": {"La": 1.54, "Ge": -1.95, "Te": -1.37, "Se": -1.49}, "mean_basin_volumes_Å3": {"La": 24.3, "Ge": 36.9, "Te": 42.5, "Se": 34.2}}, "structure": {"cell": {"a": 7.679, "b": 4.443, "c": 7.854, "beta": 109.14}, "sites": [["La", "2m", 0.2518, 0, 0.7737], ["La", "2n", 0.237, 0.5, 0.2256], ["Ge", "1a", 0, 0, 0], ["Te", "1f", 0, 0.5, 0.5], ["Te", "1g", 0.5, 0, 0.5], ["Se", "1e", 0.5, 0.5, 0]], "relaxed_in": "r²SCAN+rVV10", "starting_structure": "a calculated one from the Alexandria database"}, "ground_state": {"method": "r²SCAN+rVV10", "program": "our DFT code", "energy_above_hull_meV_per_atom": 1, "magnetic_order": "none"}, "run_times": {"this_property": ["Our DFT code, r²SCAN+rVV10 single point with Bader charges (8 atoms, 336 k-points): 21 s on 16 vCPUs (AMD EPYC)."]}}